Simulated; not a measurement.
{"formula": "Sc8AlC4", "space_group": "I4/m", "property": "plasma frequency and Fermi velocity", "method": {"name": "r²SCAN", "program": "The DFT code and BoltzTraP2 26.3.1", "known_error": "In our tests on 28 metals, its plasma frequencies missed the measured ones by 13% in the median and were mostly too high, most of all in the magnets Fe and FeSn, at 1.7 and 2.6 times the measured."}, "notes": ["BoltzTraP2 interpolated the bands from 143 irreducible k-points. The sums over the Fermi surface are at 300 K, without spin–orbit coupling. The plasma frequency is Drude's, unscreened. All electrons are taken to have one mean free path λ, which isn't calculated. Correlations that make electrons heavier are left out.", "These are the figures of the magnetic order that is given, and can change much with that order."], "caution": "The crystal's structure or ground state is in some doubt; see the notes after the results.", "values": {"plasma_frequency_eV": 1.96, "rms_fermi_velocity_1e5_m_per_s": 2.11, "resistivity_times_mean_free_path_1e-16_ohm_m2": 31.0, "lowest_plasma_frequency_eV": 1.28, "highest_plasma_frequency_eV": 2.88, "resistivity_times_mean_free_path_along_best_axis_1e-16_ohm_m2": 16.5, "resistivity_times_mean_free_path_along_worst_axis_1e-16_ohm_m2": 55.1, "spin_polarisation_of_current_percent": 10}, "structure": {"cell": {"a": 11.483, "c": 3.39}, "sites": [["Sc", "8h", 0.0436, 0.3403, 0], ["Sc", "8h", 0.3118, 0.3513, 0], ["Al", "2a", 0, 0, 0], ["C", "8h", 0.1534, 0.675, 0]], "relaxed_in": "r²SCAN", "starting_structure": "a calculated one from the Alexandria database"}, "ground_state": {"method": "r²SCAN", "program": "dft", "energy_above_hull_meV_per_atom": 97, "magnetic_order": "ferromagnetic"}, "notes_on_the_results": {"notes": ["The plasma frequency is 1.28 eV in the ab plane and 2.88 along c, with a root mean square of 1.96.", "The resistivity times λ is 55.1 × 10⁻¹⁶ Ω m² in the ab plane and 16.5 along c, with a harmonic mean of 31.0.", "The mean plasma frequency is 1.45 eV for the majority spin and 1.32 eV for the minority spin, which add in squares. In these sums the two spins have 0.43 and 0.14 states per eV and atom, with root-mean-square velocities of 1.80 and 2.85 × 10⁵ m/s. With one relaxation time, the current's spin polarisation is 10%, in favour of the majority spin.", "The remaining notes are on the crystal's structure and ground state.", "DFT often gives a metal weak moments that the real one lacks, so this one's may not be real."]}, "run_times": {"this_property": ["r²SCAN single point with band energies, 3 runs (13 atoms, 540 k-points, spin-polarised): from 21 s (bands at 53 k-points) to 33 s (bands at 143 k-points) on 16 vCPUs (AMD EPYC), summing to 82 s.", "BoltzTraP2, band interpolation and Boltzmann transport, 2 runs (13 atoms): 4 s (16 bands, 53 irreducible k-points) and 5 s (17 bands, 143 irreducible k-points) on 4 vCPUs (Intel Xeon).", "Together these used 22 vCPU-minutes."]}}